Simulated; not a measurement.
{"material": "amorphous SiO₂/largely crystalline HfO₂ with an oxide layer of Hg, at 3.6×10¹⁴ cations/cm²", "family": "thinner and thicker dipole layers between amorphous silica and largely crystalline hafnia", "design": {"dopant": "Hg", "codopant": null, "share": 50, "cations": 4}, "added_cations_1e14_per_cm2": {"Hg": 3.63}, "method": "Learned potentials made this structure. NEP89 quenched the two films, and PET-MAD relaxed them, and then, with every mass set to 25 u, melted the middle of the stack at 5000 K, held it at 3200 K for 4.5 ps, cooled it to 1400 K in 9 ps and then to 100 K, and relaxed it. r²SCAN at 500 eV (PAW, Γ point, dipole correction) then relaxed it for up to 12 steps, towards 0.12 eV/Å. Atoms tagged 0 stayed where the potentials put them, and those tagged 2 moved as one body. The undoped stacks' and crystalline oxides' values were calculated beforehand in the DFT code, with the same PAW files. A threshold shift is the vacuum step of a blank, which is the same stack with a layer of HfO₂, less this stack's. The blank's layer has as many cations as this one. What HSE06 adds to the blank is taken from a blank with eight. No cell was tested for whether bonds still join the silica to the hafnia.", "check_against_measurements": "At this dose the method failed its check. With La, Al and Y, mean shifts from the blank were 0.165 V off, where predicting no shift gives 0.166, though the three came out in the measured order. From the stack with no layer, which wasn't the check's zero, they were 0.05 V off. The measured values were interpolated or scaled from other doses, and the other elements and quantities are unchecked at this one. No measured shift was compared for Hg.", "limits": "There is no silicon channel, gate metal or fixed charge, and the layer was put at the interface by hand. The potentials have no explicit long-range electrostatics. PET-MAD's energies favour large dipoles more than r²SCAN's do, so it probably exaggerates differences between layers. The slab's free faces can set its gap. The melt's height is fixed by an assumed volume for each oxide, which the added thickness mostly repeats.", "note": "This is one small glass. Its step scatters from glass to glass by 0.6 to 1.2 V, depending on the layer, so only the mean of many is a prediction. A state's shares are as the DFT code divides it among the atoms, and another division would give other shares.", "zero_of_the_shifts": "The blank only adds HfO₂ to HfO₂, which should shift nothing, yet its vacuum step lies 0.21 ± 0.05 V from that of the stack with no layer, for an unknown cause. So the zero of these shifts is unsure by about that much, and those from the blank were mostly more negative than the measured ones.", "threshold_shift_of_all_cells_V": {"mean": -0.625, "standard_error": 0.087, "cells": 96, "mean_from_the_stack_with_no_layer": -0.365}, "r2SCAN": {"vacuum_step_hafnia_less_silica_eV": -1.63, "slab_gap_eV": 1.579, "highest_filled_state_shares": {"O": 0.94, "Si": 0.01, "Hf": 0.05, "Hg": 0.0}, "lowest_empty_state_shares": {"O": 0.45, "Si": 0.01, "Hf": 0.06, "Hg": 0.49}, "threshold_shift_V": 0.034, "largest_force_left_eV_per_angstrom": 0.152, "dopants": {"Hg": {"effective_coordination_number": 2.82, "oxygen_bond_angstrom": 2.162, "share_of_its_oxygens_on_Si": 0.4, "share_of_its_oxygens_on_Hf": 0.8}}, "Si_O_Si_bridges": 42, "oxygens_on_one_Si": 14, "O_O_bonds": 0}, "structure_from_the_learned_potentials": {"cell_angstrom": [10.5, 10.5, 28.0], "elements": "O O Si O O O O O O Si Si O Si Si Si O O O Si O O O Si O O O Si Si O O Si O O O Si O Si O O Si O O O O O Si O Si O Si Si O O Si Si Si O O O O O Si O O O O Si Si O O O O Hf O O Hf Hf O O Hf O O O Hf O O O O O O O O O Hf O O O Hf Hf O O Hf O Hf O O Hf O Hf O Hf O O O Hf O Hf Hf O O O O O Hf Hf O Hf Hf Hf Hf O O O O O O Hf O O O O Hf O O Hg Hg O Hg O O O Hg", "tags": "01111011100000101111101111100001011011100010001001100011011011101101010121122121111122211211222211222111122221212111122222112112111111221122222211111111", "positions_angstrom": [[4.499, 5.243, 8.145], [1.756, 2.581, 10.029], [5.606, 6.267, 13.688], [5.86, 2.313, 12.418], [6.721, 8.768, 16.758], [5.368, 9.921, 7.974], [6.566, 5.038, 14.133], [1.19, 0.793, 11.984], [8.005, 2.533, 11.098], [0.792, 3.009, 8.795], [7.914, 2.068, 6.521], [8.447, 5.785, 8.654], [2.76, 0.124, 5.78], [0.438, 2.083, 6.01], [8.919, 6.305, 10.111], [2.792, 8.955, 5.367], [1.68, 6.134, 12.087], [8.797, 5.015, 11.102], [0.654, 5.12, 15.412], [8.006, 7.582, 10.511], [1.283, 6.534, 15.032], [0.823, 3.657, 5.626], [4.142, 9.057, 11.108], [6.036, 1.202, 9.961], [10.078, 7.546, 12.937], [10.428, 6.857, 10.286], [1.471, 2.371, 11.66], [3.788, 9.513, 8.168], [1.086, 4.467, 8.076], [6.609, 2.054, 5.516], [2.963, 7.455, 6.198], [3.724, 7.543, 11.41], [4.731, 3.863, 5.89], [3.496, 9.996, 12.275], [4.952, 5.107, 9.7], [4.02, 1.155, 5.362], [3.272, 6.065, 11.88], [1.314, 8.739, 11.479], [5.758, 8.975, 10.955], [8.201, 5.135, 7.197], [9.337, 1.757, 5.768], [6.716, 5.608, 6.628], [0.016, 3.104, 11.923], [8.079, 3.522, 7.225], [2.84, 0.066, 7.4], [6.01, 0.874, 8.39], [5.794, 6.466, 9.926], [5.057, 2.26, 6.048], [9.622, 5.495, 6.427], [9.291, 3.48, 10.926], [6.381, 2.494, 10.915], [3.342, 8.028, 7.675], [1.396, 0.926, 5.32], [5.08, 5.308, 6.616], [1.855, 9.907, 12.448], [6.467, 7.503, 10.973], [7.493, 1.018, 7.711], [2.66, 2.892, 12.591], [1.526, 9.537, 14.011], [1.676, 6.366, 6.215], [3.635, 5.084, 10.637], [5.42, 7.452, 16.443], [9.816, 3.193, 9.426], [4.261, 6.503, 5.817], [3.498, 9.618, 9.74], [5.277, 1.028, 15.181], [0.707, 5.04, 6.564], [0.585, 7.297, 11.72], [0.707, 1.94, 7.592], [4.15, 5.707, 13.189], [5.08, 1.998, 7.661], [4.356, 8.883, 16.566], [9.009, 4.691, 21.141], [1.992, 9.889, 19.085], [4.185, 6.264, 16.532], [3.757, 2.104, 22.246], [7.257, 2.105, 22.248], [5.852, 3.808, 10.088], [5.506, 6.053, 22.621], [0.46, 0.645, 18.511], [2.459, 7.322, 18.542], [5.37, 10.006, 19.046], [9.928, 2.438, 18.232], [10.493, 8.078, 14.831], [0.253, 8.827, 20.865], [9.01, 3.248, 22.67], [3.757, 8.826, 20.862], [5.555, 4.804, 19.079], [6.401, 6.908, 12.436], [3.761, 6.105, 20.662], [6.702, 6.234, 16.704], [9.801, 4.747, 14.614], [7.252, 8.825, 20.863], [9.002, 9.939, 21.148], [7.255, 6.106, 20.662], [9.003, 0.805, 22.62], [8.472, 4.589, 18.971], [7.892, 2.661, 18.07], [5.505, 9.943, 21.151], [7.262, 3.576, 20.854], [2.006, 3.246, 22.664], [1.293, 3.466, 17.625], [0.183, 5.305, 17.071], [3.809, 5.667, 18.322], [9.338, 10.012, 18.899], [0.258, 6.107, 20.661], [5.51, 4.693, 21.139], [5.506, 0.808, 22.627], [0.254, 7.35, 22.251], [7.804, 0.696, 17.136], [3.756, 7.351, 22.251], [1.81, 4.952, 19.008], [9.001, 8.494, 22.675], [3.45, 3.639, 17.675], [8.048, 5.344, 15.37], [1.918, 2.081, 18.998], [7.207, 6.132, 18.618], [0.256, 2.103, 22.245], [2.005, 6.051, 22.617], [3.76, 3.575, 20.852], [2.006, 0.804, 22.618], [0.253, 0.856, 20.661], [8.864, 7.211, 15.596], [5.834, 0.196, 16.949], [7.252, 7.35, 22.252], [8.869, 7.318, 18.504], [0.457, 6.804, 18.413], [2.005, 9.938, 21.146], [8.714, 9.031, 17.13], [3.741, 8.946, 18.474], [5.549, 7.45, 14.768], [5.9, 2.055, 18.174], [0.926, 1.25, 16.586], [9.487, 9.75, 15.432], [3.763, 0.856, 20.664], [2.005, 8.494, 22.674], [3.966, 2.072, 18.767], [7.839, 3.66, 16.456], [7.253, 0.856, 20.664], [0.258, 3.576, 20.85], [5.502, 8.497, 22.68], [2.009, 4.69, 21.139], [9.006, 6.053, 22.619], [5.508, 3.25, 22.666], [7.484, 2.008, 13.882], [2.597, 10.473, 15.658], [0.324, 8.303, 17.091], [3.999, 1.981, 13.86], [5.242, 7.355, 18.458], [3.723, 0.596, 17.464], [1.574, 3.818, 15.654], [9.677, 1.553, 15.206]]}, "structure_after_r2SCAN": {"cell_angstrom": [10.5, 10.5, 28.0], "elements": "O O Si O O O O O O Si Si O Si Si Si O O O Si O O O Si O O O Si Si O O Si O O O Si O Si O O Si O O O O O Si O Si O Si Si O O Si Si Si O O O O O Si O O O O Si Si O O O O Hf O O Hf Hf O O Hf O O O Hf O O O O O O O O O Hf O O O Hf Hf O O Hf O Hf O O Hf O Hf O Hf O O O Hf O Hf Hf O O O O O Hf Hf O Hf Hf Hf Hf O O O O O O Hf O O O O Hf O O Hg Hg O Hg O O O Hg", "tags": "01111011100000101111101111100001011011100010001001100011011011101101010121122121111122211211222211222111122221212111122222112112111111221122222211111111", "positions_angstrom": [[4.499, 5.243, 8.145], [1.722, 2.566, 10.051], [5.4, 6.255, 13.631], [5.683, 2.226, 12.4], [6.277, 8.533, 16.828], [5.368, 9.921, 7.974], [6.374, 5.035, 14.122], [1.107, 0.82, 12.04], [7.923, 2.595, 11.179], [0.792, 3.009, 8.795], [7.914, 2.068, 6.521], [8.447, 5.785, 8.654], [2.76, 0.124, 5.78], [0.438, 2.083, 6.01], [8.847, 6.325, 10.103], [2.792, 8.955, 5.367], [1.544, 6.156, 12.06], [8.755, 5.042, 11.101], [0.234, 5.0, 15.312], [7.915, 7.577, 10.537], [0.858, 6.434, 15.012], [0.823, 3.657, 5.626], [4.044, 9.057, 11.119], [6.029, 1.202, 9.968], [9.913, 7.547, 12.85], [10.349, 6.899, 10.221], [1.365, 2.387, 11.655], [3.788, 9.513, 8.168], [1.086, 4.467, 8.076], [6.609, 2.054, 5.516], [2.963, 7.455, 6.198], [3.6, 7.546, 11.398], [4.731, 3.863, 5.89], [3.356, 9.955, 12.312], [4.868, 5.101, 9.707], [4.02, 1.155, 5.362], [3.126, 6.057, 11.792], [1.175, 8.768, 11.435], [5.663, 8.975, 11.008], [8.201, 5.135, 7.197], [9.337, 1.757, 5.768], [6.716, 5.608, 6.628], [-0.069, 3.117, 11.939], [8.079, 3.522, 7.225], [2.84, 0.066, 7.4], [6.01, 0.874, 8.39], [5.703, 6.449, 10.0], [5.057, 2.26, 6.048], [9.622, 5.495, 6.427], [9.229, 3.501, 10.917], [6.324, 2.49, 10.925], [3.342, 8.028, 7.675], [1.396, 0.926, 5.32], [5.08, 5.308, 6.616], [1.714, 9.893, 12.438], [6.382, 7.509, 11.009], [7.493, 1.018, 7.711], [2.536, 2.962, 12.59], [1.26, 9.475, 13.976], [1.676, 6.366, 6.215], [3.481, 5.094, 10.543], [4.936, 7.301, 16.395], [9.801, 3.189, 9.439], [4.261, 6.503, 5.817], [3.459, 9.64, 9.741], [4.862, 0.987, 15.223], [0.707, 5.04, 6.564], [0.468, 7.318, 11.66], [0.707, 1.94, 7.592], [4.016, 5.622, 13.073], [5.08, 1.998, 7.661], [3.917, 8.737, 16.541], [8.465, 4.526, 21.08], [1.448, 9.742, 19.017], [3.729, 6.112, 16.471], [3.213, 1.939, 22.185], [6.713, 1.94, 22.187], [5.75, 3.808, 10.155], [4.962, 5.888, 22.56], [-0.07, 0.53, 18.525], [1.931, 7.162, 18.435], [4.836, 9.849, 18.976], [9.3, 2.277, 18.248], [10.185, 8.041, 14.746], [-0.291, 8.662, 20.804], [8.466, 3.083, 22.609], [3.213, 8.661, 20.8], [4.998, 4.667, 19.02], [6.301, 6.95, 12.498], [3.217, 5.94, 20.601], [6.249, 6.002, 16.647], [9.401, 4.628, 14.478], [6.707, 8.66, 20.802], [8.458, 9.774, 21.087], [6.711, 5.941, 20.601], [8.459, 0.64, 22.559], [7.736, 4.446, 18.657], [7.326, 2.564, 17.998], [4.961, 9.778, 21.09], [6.718, 3.411, 20.793], [1.462, 3.081, 22.603], [0.792, 3.296, 17.537], [-0.416, 5.147, 16.932], [3.274, 5.498, 18.25], [8.813, 9.85, 18.825], [-0.286, 5.942, 20.6], [4.966, 4.528, 21.078], [4.962, 0.643, 22.566], [-0.29, 7.185, 22.19], [7.309, 0.498, 17.007], [3.212, 7.186, 22.19], [1.227, 4.819, 18.906], [8.457, 8.329, 22.614], [2.92, 3.471, 17.627], [7.784, 5.345, 15.438], [1.394, 1.966, 18.988], [6.575, 6.165, 18.594], [-0.288, 1.938, 22.183], [1.461, 5.886, 22.556], [3.216, 3.41, 20.791], [1.461, 0.639, 22.556], [-0.291, 0.691, 20.6], [8.452, 7.204, 15.426], [5.336, -0.005, 16.962], [6.708, 7.185, 22.191], [8.372, 7.152, 18.414], [-0.056, 6.621, 18.348], [1.461, 9.773, 21.084], [8.263, 8.885, 17.075], [3.182, 8.795, 18.424], [5.176, 7.368, 14.753], [5.399, 1.877, 18.122], [0.465, 1.264, 16.644], [9.121, 9.737, 15.351], [3.219, 0.691, 20.602], [1.461, 8.329, 22.612], [3.436, 1.929, 18.753], [7.506, 3.182, 16.043], [6.709, 0.691, 20.603], [-0.286, 3.411, 20.789], [4.958, 8.332, 22.618], [1.465, 4.525, 21.078], [8.462, 5.888, 22.558], [4.964, 3.085, 22.604], [6.633, 2.508, 14.192], [2.138, 10.48, 15.615], [-0.183, 8.155, 17.017], [3.609, 1.937, 13.926], [4.707, 7.186, 18.443], [3.2, 0.448, 17.417], [1.164, 3.726, 15.591], [9.065, 1.365, 15.432]]}, "run_times": ["melt and quench of 2 cells with the learned potential PET-MAD, 64 runs (152 atoms): 1,968 to 5,319 s each on 4 vCPUs (AMD EPYC, Intel Xeon).", "r²SCAN relaxation, 122 runs (152 atoms): 125 to 1,780 s each on 16 vCPUs (AMD EPYC, Intel Xeon).", "HSE06 single point, 4 runs (152 atoms): 335 to 426 s each on 16 vCPUs (AMD EPYC)."]}